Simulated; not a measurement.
{"formula": "Cd3CoCl8", "space_group": "R-3m", "property": "magnetic ground state among collinear orders", "method": {"name": "r²SCAN+U+rVV10 (U = 2.3 eV on Co)", "program": "dft", "known_error": "On oxides and halides with a U in our tests, it told rightly whether a magnet has a net moment or is an antiferromagnet in 158 of 184, missed measured ordered moments by 0.3 μB on average, and gave an order to 10 of 11 that really have none. Its competing phases and elements may have used any of our builds. Put on one zero, their energies agreed within 0.13 meV per atom in nine of ten, but about one magnetic run in fifty ended in another state."}, "notes": ["The moments are spins alone, and a site's is that within a sphere whose radius is about 0.4 of its atom's shortest bond.", "A label such as Cl2 counts that element's sites, in the structure's order.", "In our tests on five chlorides and bromides, the gap in r²SCAN with a U was up to 1.5 eV too narrow."], "caution": "Some of these results are doubtful; see the notes after them.", "values": {"magnetic_order": "antiferromagnetic", "kind_of_order_is_decided_in_this_method": true, "net_moment_μB_per_formula_unit": 0.0, "site_moments_μB": {"Co": [2.69, -2.69], "Cl2": [0.03, -0.03]}, "list_of_orders": [{"order": "the ground state's order (spins opposed in 2/3 of the Co–Co pairs at 7.25 Å)", "energy_meV_per_magnetic_atom": -1.1}, {"order": "spins opposed in 1/3 of the Co–Co pairs at 7.25 Å", "energy_meV_per_magnetic_atom": -0.8}, {"order": "spins opposed in all of the Co–Co pairs at 7.25 Å", "energy_meV_per_magnetic_atom": -0.8}, {"order": "parallel spins", "energy_meV_per_magnetic_atom": 0}]}, "structure": {"cell": {"a": 7.543, "c": 17.402}, "sites": [["Cd", "9d", 0.5, 0, 0.5], ["Co", "3b", 0, 0, 0.5], ["Cl", "6c", 0, 0, 0.2496], ["Cl", "18h", 0.1574, 0.8426, 0.5798]], "relaxed_in": "r²SCAN+U+rVV10 (U = 2.3 eV on Co)", "starting_structure": "a calculated one from the Alexandria database"}, "ground_state": {"method": "r²SCAN+U+rVV10", "program": "dft", "energy_above_hull_meV_per_atom": 11}, "notes_on_the_results": {"notes": ["By their coarse meshes of k-points, the list's energies can be several meV off.", "The crystal's relaxation began in space group C2/m with 12 atoms in the primitive cell, and ended within 0.03 Å of the higher symmetry of space group R-3m.", "Spins are opposed in 2/3 of the Co–Co pairs at 7.25 Å and in 2/3 at 7.54 Å. The spins form alternating (012) layers, 5.2 Å apart. With its spins parallel, the net moment is 3.00 μB per formula unit, which counts the spin outside the spheres too. The spins lie 7.3 Å or more apart and hardly couple, so they would be paramagnetic at all but the lowest temperatures.", "This is the lowest state found from nine collinear starts. The list's distances and energies, per Co, are from rougher runs with fewer k-points, on the structure relaxed from parallel spins. With the two compared states relaxed and with the full k-points, this state lies 1.1 meV per Co below parallel spins. The list leaves out the state without moments, which lies at +2537.", "The electrons with a U may settle in several states, and this is the lowest that a search found in this cell."]}}